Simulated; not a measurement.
{"formula": "LiZnVO4", "space_group": "Imma", "property": "relaxed structure and formation energy", "method": {"name": "r²SCAN", "program": "dft", "known_error": "On oxides and halides in our tests, it missed measured formation enthalpies by 0.07 eV per atom and volumes by 1% on average. Its competing phases and elements may have used any of our builds. Put on one zero, their energies agreed within 0.13 meV per atom in nine of ten, but about one magnetic run in fifty ended in another state."}, "notes": ["A learned potential took the relaxation's first steps, and DFT finished it. No distortion of lower symmetry was looked for, except any that an order of spins or orbitals brings, so the crystal may be unstable against one.", "The hull is built from a list of measured and predicted phases of these elements, in the same method. Most of those were relaxed by a learned potential and then loosely by DFT, which in a few left the potential's cell as it was.", "In our tests the cohesive energies of 22 transition metals missed by 0.4 eV per atom on average, and a compound carries its elements' errors in proportion.", "A label such as O1 counts that element's sites, in the structure's order.", "The formation energy is relative to bcc Li, hcp Zn, bcc V and O₂ molecules.", "In a chromate or an alkali metal's vanadate, the gap in r²SCAN can be too wide, as four were by 15 to 23% in our tests."], "structure": {"cell": {"a": 5.79, "b": 5.929, "c": 8.193}, "sites": [["Li", "4c", 0.25, 0.25, 0.25], ["Zn", "4a", 0, 0, 0], ["V", "4e", 0, 0.25, 0.6228], ["O", "8h", 0, 0.0167, 0.743], ["O", "8i", 0.2489, 0.25, 0.5005]], "relaxed_in": "r²SCAN", "before_relaxation": {"source": "a calculated one from the Alexandria database", "space_group": "Imma", "cell": {"a": 5.889, "b": 6.032, "c": 8.343}, "sites": [["Li", "4c", 0.25, 0.25, 0.25], ["Zn", "4a", 0, 0, 0], ["V", "4e", 0, 0.25, 0.6232], ["O", "8h", 0, 0.016, 0.7434], ["O", "8i", 0.2493, 0.25, 0.5005]]}}, "values": {"formation_energy_eV_per_atom": -2.305, "energy_above_hull_meV_per_atom": 20, "cohesive_energy_eV_per_atom": 5.03, "band_gap_eV": 3.0, "gap_is_direct": false, "least_direct_gap_eV": 3.03, "density_g_per_cm3": 4.42, "volume_Å3_per_atom": 10.04, "magnetic_order": "none", "dimensions_of_bonding": 3, "is_polar": false, "nearest_neighbours_Å": {"V–O": 1.7, "Li–O": 2.05, "Zn–O": 2.08}, "neighbours": {"Li": "6 O (2 at 2.05 and 4 at 2.14 Å) [LiO₆ octahedron, angles 85 to 95°]", "Zn": "6 O (4 at 2.08 and 2 at 2.11 Å) [ZnO₆ octahedron]", "V": "4 O (2 at 1.70 and 2 at 1.76 Å) [VO₄ tetrahedron]", "O1": "1 V at 1.70 Å, 1 Zn at 2.11 Å and 2 Li at 2.14 Å", "O2": "1 V at 1.76 Å, 1 Li at 2.05 Å and 2 Zn at 2.08 Å"}, "shortest_distances_of_other_pairs_Å": {"Li–Li": 2.89, "Li–Zn": 2.91, "Zn–Zn": 2.96, "Li–V": 3.38, "Zn–V": 3.4, "V–V": 3.57}, "lowest_mixture_of_other_formulas": [{"formula": "Zn3V2O8", "space_group": "Cmce", "share_of_atoms": 0.619, "formation_energy_eV_per_atom": -2.151, "structure_is_from": "the Materials Project"}, {"formula": "Li3VO4", "space_group": "Pmn2_1", "share_of_atoms": 0.381, "formation_energy_eV_per_atom": -2.554, "structure_is_from": "the Materials Project"}], "energy_above_that_mixture_meV_per_atom": 0}, "measured": ["Measured on LiZnVO4 (spinel, Fd-3m): density 4.34 g/cm³ (high-pressure spinel form, X-ray density)."], "notes_on_the_results": {"notes": ["Through its 6 O, Li shares edges with 2 Li and 4 Zn, and corners with 6 V. Through its 6 O, Zn shares edges with 4 Li and 2 Zn, and corners with 6 V. Through its 4 O, V shares corners with 6 Li and 6 Zn.", "The crystal lies 20 meV per atom above another structure of this formula, one from the Materials Project in space group R3. That structure has a formation energy of −2.325 eV per atom and 12.9 Å³ per atom, and is listed with 42 atoms in its primitive cell. On its own mesh of k-points, that structure's gap is 3.7 eV in r²SCAN.", "No moments survive from a start with parallel spins.", "The band gap is indirect, from Γ to the zone-boundary point k = (0, 0, 1). The least direct gap lies at Γ. Here k is in the reciprocal axes of the conventional cell."]}, "run_times": {"relaxation_and_ground_state": ["The learned potential PET-OMat, first guess at the structure, which DFT may not use (14 atoms): 14 s on 4 vCPUs (AMD EPYC).", "r²SCAN single point, 2 runs (14 atoms): 9 s (300 k-points) and 10 s (4×4×4 k-mesh, spin-polarised) on 4 vCPUs (AMD EPYC).", "r²SCAN relaxation (14 atoms, 4×4×4 k-mesh, 8 steps): 10 s on 4 vCPUs (AMD EPYC).", "r²SCAN single point with band energies, 2 runs (14 atoms, 4×4×4 k-mesh): 4 s (bands at 16 k-points) and 11 s (bands at 92 k-points) on 4 vCPUs (AMD EPYC).", "Together these used 3.9 vCPU-minutes."]}}